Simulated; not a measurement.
{"formula": "SnB2O3F2", "space_group": "P31m", "property": "infrared spectrum", "method": {"name": "r²SCAN, from the harmonic vibrations at Γ and the Born charges", "program": "dft", "known_error": "In our tests of r²SCAN on 200 measured infrared and Raman lines of 41 crystals, half of the frequencies were within 1.6% and nine in ten within 7%, soft ones worst, but no intensity was compared with a measurement."}, "notes": ["By symmetry, the optical modes are 4A1 + 7E, seen in both Raman and infrared spectra; and 3A2, seen in neither.", "The lines are at their harmonic, transverse frequencies. Stability away from Γ wasn't calculated. Only some are described one by one, mostly the strongest. Intensities are areas, averaged over directions and for a mole of the formula as it's written. A relative one has the largest as 100. Brackets give the direction of the field that is absorbed. Only the main shares of the kinetic energy are given. A line with no motion named may still stretch bonds.", "The values leave out spin–orbit coupling.", "The remaining notes are on the crystal's structure and ground state.", "The gap in r²SCAN is typically 20 to 30% too narrow, by our tests."], "values": {"infrared_active_lines": 11, "strongest_line_cm-1": 891, "its_intensity_km_per_mol": 2401, "total_intensity_km_per_mol": 6807, "highest_polar_longitudinal_frequency_cm-1": 1203, "lines": [{"frequency_cm-1": 125, "symmetry": "E (⊥ c)", "relative_intensity": 15, "raman_active": true, "kinetic_energy": "Sn 46%, O 27%, F 17%"}, {"frequency_cm-1": 184, "symmetry": "A1 (∥ c)", "relative_intensity": 9, "raman_active": true, "kinetic_energy": "Sn 46%, O 26%, F 22%"}, {"frequency_cm-1": 743, "symmetry": "E (⊥ c)", "relative_intensity": 28, "raman_active": true, "kinetic_energy": "O 82%, B 15%"}, {"frequency_cm-1": 891, "symmetry": "E (⊥ c)", "relative_intensity": 100, "raman_active": true, "kinetic_energy": "B 59%, O 41%", "motion": "stretches B–O"}, {"frequency_cm-1": 963, "symmetry": "E (⊥ c)", "relative_intensity": 50, "raman_active": true, "kinetic_energy": "B 94%", "motion": "stretches B–O"}, {"frequency_cm-1": 1043, "symmetry": "A1 (∥ c)", "relative_intensity": 76, "raman_active": true, "kinetic_energy": "B 83%", "motion": "stretches B–F"}], "all_absorbing_lines_cm-1": [125, 184, 212, 324, 394, 520, 732, 743, 891, 963, 1043], "their_relative_intensities": [15, 9, 1, 0, 2, 0, 2, 28, 100, 50, 76]}, "structure": {"cell": {"a": 4.509, "c": 4.78}, "sites": [["Sn", "1a", 0, 0, 0], ["B", "2b", "1/3", "2/3", 0.3987], ["O", "3c", 0.3941, 0, 0.2948], ["F", "2b", "1/3", "2/3", 0.6945]], "relaxed_in": "r²SCAN", "starting_structure": "a calculated one from the Open Quantum Materials Database"}, "ground_state": {"method": "r²SCAN", "program": "dft", "energy_above_hull_meV_per_atom": 0, "magnetic_order": "none"}, "notes_on_the_results": {"notes": ["The Born charges, as means over directions and each element's atoms, are 3.15 for Sn, 2.61 for B, −1.95 for O and −1.26 for F."]}, "run_times": {"this_property": ["r²SCAN DFPT Γ-point phonons, permittivity and Born charges with their ground state (8 atoms, 5×5×5 k-mesh): 27 s on 16 vCPUs (AMD EPYC)."]}}